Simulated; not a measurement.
{"material": "Cr(110) on RuB₂(210) (ruthenium diboride structure)", "family": "metal films on ceramics with which they would react", "design": {"metal": "Cr(110)", "substrate": "RuB2(210)"}, "interface": "Cr(110) on RuB₂(210) (ruthenium diboride structure)", "metal_structure": "bcc", "model": "A clean film on a clean face, at 0 K. It is strained to a common cell with at least six of its atoms to a layer, and never to a smaller one or a multiple of that, even where the two lattices match, so it usually meets the face at many different sites. The work of adhesion is the work to part them, or twice the metal's surface energy if that is less. The contact angle follows from it by the Young–Dupré equation.", "method": "r²SCAN+rVV10 with PAW at 450 eV, in our DFT code. The learned potential PET-MAD searched for the face's reconstruction and the film's placing, and DFT relaxed the lowest that it found, with the ceramic's lower half held and the film's outer layers rigid. There is no dipole correction. Each material's crystal and surface energy, and an insulator's band edges, were calculated once beforehand, and aren't among this design's timed runs.", "check_against_measurements": {"summary": "This method failed its check. On 45 pairs that would react, changes in the work of adhesion were 1.3 J/m² from those of liquid drops, mostly read at second hand, where 0.45 was allowed and predicting none gives 0.94. Under half of the large changes had the right sign. The drops' works were divided by 0.78, for temperature. A real drop lies on the products of its reaction, while this film lies on the unreacted crystal. The angle was not scored, and the height and any barrier are unchecked.", "properties": {}}, "known_limit": "The work to part is the strained film's, while the metal's surface energy is the unstrained one. The contact angle, the cap on the work of adhesion and any interface energy therefore mix the two, and may be biased where the strain changes the film's area by over 5%, as it does in this cell. The size of that bias wasn't calculated.", "warnings": ["To fit the cell, the film is strained by over 7% in one direction, far more than a thick film would hold. The work to part is that strained film's, while the metal's surface energy, which sets the contact angle and caps the work of adhesion, is the unstrained one.", "This method makes chromium far too magnetic, with 2.4 to 2.8 μB inside test films and a lattice constant of 2.945 Å in our DFT code, and 2.7 μB and 2.950 Å for the crystal in VASP, against a measured 0.62 μB and 2.884 Å (as quoted by Harris-Lee et al. 2021, arXiv:2103.02532). Held nonmagnetic, in cells of other strains, its surface energy was a quarter higher, and its work to part about 0.1 J/m² higher on three oxides and 1.0 higher on one nitride. So its values needn't be real chromium's.", "The pair was screened for reactions by a potential with no spin, which can miss this metal's."], "work_of_adhesion_J_per_m2": 3.73, "work_to_part_J_per_m2": 3.73, "work_to_part_before_sides_relax_J_per_m2": 4.76, "work_to_part_by_PET_MAD_J_per_m2": 4.55, "given_back_as_sides_relax_J_per_m2": {"film": 0.61, "ceramic": 0.43}, "contact_angle_degrees": 79, "metal_surface_energy_J_per_m2": 3.13, "ceramic_surface_energy_mean_of_both_faces_J_per_m2": 2.87, "first_layer_above_highest_ceramic_atom_angstrom": 1.24, "first_layer_to_nearest_ceramic_atom": {"Cr–B": {"least_angstrom": 2.03, "mean_angstrom": 2.29, "film_atoms": 18, "film_atoms_near_the_least": 14, "near_means_within_angstrom": 0.35}, "Cr–Ru": {"least_angstrom": 2.34, "mean_angstrom": 2.77, "film_atoms": 18, "film_atoms_near_the_least": 8, "near_means_within_angstrom": 0.35}}, "in_the_top_angstrom_of_a_cell_of_the_bare_face": "4 B and 2 Ru", "area_angstrom2": 117.4, "film_principal_strains": [0.0759, -0.0115], "angle_as_laid_between_film_shortest_in_plane_bond_and_face_shortest_repeat_degrees": 12.3, "k_mesh": [3, 2, 1], "crystals": ["RuB₂ is indexed in Pmmn, with a = 2.862 Å, b = 4.634 Å, c = 4.035 Å, as DFT relaxed it. It started from the Crystallography Open Database's entry 1510818, which PET-MAD relaxed first."], "structure_relaxed_by_PET_MAD": {"cell_angstrom": [[-9.7, 4.035, 0.0], [0.0, -12.104, 0.0], [0.0, 0.0, 25.918]], "elements": ["B", "B", "B", "Ru", "Ru", "Ru", "B", "B", "B", "B", "B", "B", "Ru", "Ru", "Ru", "B", "B", "B", "B", "B", "B", "Ru", "Ru", "Ru", "B", "B", "B", "B", "B", "B", "Ru", "Ru", "Ru", "B", "B", "B", "B", "B", "B", "Ru", "Ru", "Ru", "B", "B", "B", "B", "B", "B", "Ru", "Ru", "Ru", "B", "B", "B", "B", "B", "B", "Ru", "Ru", "Ru", "B", "B", "B", "B", "B", "B", "Ru", "Ru", "Ru", "B", "B", "B", "B", "B", "B", "Ru", "Ru", "Ru", "B", "B", "B", "B", "B", "B", "Ru", "Ru", "Ru", "B", "B", "B", "B", "B", "B", "Ru", "Ru", "Ru", "B", "B", "B", "B", "B", "B", "Ru", "Ru", "Ru", "B", "B", "B", "Cr", "Cr", "Cr", "Cr", "Cr", "Cr", "Cr", "Cr", "Cr", "Cr", "Cr", "Cr", "Cr", "Cr", "Cr", "Cr", "Cr", "Cr", "Cr", "Cr", "Cr", "Cr", "Cr", "Cr", "Cr", "Cr", "Cr", "Cr", "Cr", "Cr", "Cr", "Cr", "Cr", "Cr", "Cr", "Cr", "Cr", "Cr", "Cr", "Cr", "Cr", "Cr", "Cr", "Cr", "Cr", "Cr", "Cr", "Cr", "Cr", "Cr", "Cr", "Cr", "Cr", "Cr", "Cr", "Cr", "Cr", "Cr", "Cr", "Cr", "Cr", "Cr", "Cr", "Cr", "Cr", "Cr", "Cr", "Cr", "Cr", "Cr", "Cr", "Cr"], "positions_angstrom": [[-7.988, -6.57, 5.5], [-7.988, -2.535, 5.5], [-7.988, 1.5, 5.5], [-8.776, -4.585, 5.869], [-8.776, -0.55, 5.869], [-8.776, 3.485, 5.869], [-9.63, -2.523, 5.984], [-9.63, 1.512, 5.984], [-9.63, -6.558, 5.984], [-5.334, -5.461, 6.213], [-5.334, -1.426, 6.213], [-5.334, -9.496, 6.213], [-6.236, -7.429, 6.396], [-6.236, -3.394, 6.396], [-6.236, 0.641, 6.396], [-7.038, -5.455, 6.495], [-7.038, -1.42, 6.495], [-7.038, 2.615, 6.495], [-2.745, -6.593, 6.889], [-2.745, -2.558, 6.889], [-2.745, -10.628, 6.889], [-3.625, -4.629, 7.104], [-3.625, -0.594, 7.104], [-3.625, -8.664, 7.104], [-4.446, -6.606, 7.191], [-4.446, -2.571, 7.191], [-4.446, 1.464, 7.191], [-0.1, -5.469, 7.428], [-0.1, -1.434, 7.428], [-0.1, -9.504, 7.428], [-1.004, -7.451, 7.597], [-1.004, -3.416, 7.597], [-1.004, -11.486, 7.597], [-1.827, -5.467, 7.948], [-1.827, -1.432, 7.948], [-1.827, -9.502, 7.948], [-7.137, -6.598, 8.132], [-7.137, -2.563, 8.132], [-7.137, 1.472, 8.132], [-7.993, -4.637, 8.489], [-7.993, -0.603, 8.489], [-7.993, -8.672, 8.489], [-8.879, -6.591, 8.654], [-8.879, -2.556, 8.654], [-8.879, 1.478, 8.654], [-4.507, -5.498, 8.816], [-4.507, -1.463, 8.816], [-4.507, -9.532, 8.816], [-5.375, -7.454, 9.084], [-5.375, -3.419, 9.084], [-5.375, 0.616, 9.084], [-6.242, -5.498, 9.351], [-6.242, -1.463, 9.351], [-6.242, 2.572, 9.351], [-1.871, -6.607, 9.499], [-1.871, -2.572, 9.499], [-1.871, -10.642, 9.499], [-2.741, -4.649, 9.836], [-2.752, -0.622, 9.822], [-2.748, -8.694, 9.775], [-3.614, -6.597, 10.056], [-3.631, -2.577, 10.089], [-3.62, 1.451, 10.052], [-8.892, -5.509, 10.195], [-8.893, -1.488, 10.211], [-8.912, 2.553, 10.169], [-0.117, -7.469, 10.342], [-0.114, -3.445, 10.344], [-0.107, -11.515, 10.373], [-0.955, -5.524, 10.712], [-0.959, -1.488, 10.679], [-0.945, -9.549, 10.654], [-6.21, -6.597, 10.948], [-6.221, -2.581, 10.961], [-6.232, 1.445, 10.91], [-7.066, -4.684, 11.272], [-7.082, -0.638, 11.236], [-7.097, -8.672, 11.126], [-7.987, -6.591, 11.401], [-7.977, -2.59, 11.435], [-7.982, 1.436, 11.336], [-3.658, -5.546, 11.663], [-3.67, -1.518, 11.673], [-3.68, -9.593, 11.596], [-4.473, -7.563, 11.741], [-4.523, -3.487, 11.883], [-4.507, 0.556, 11.871], [-5.343, -5.623, 12.405], [-5.38, -1.501, 12.419], [-5.428, -9.551, 12.185], [-1.049, -6.637, 12.247], [-1.01, -2.564, 12.206], [-1.081, -10.677, 12.151], [-1.798, -4.668, 12.493], [-1.859, -0.595, 12.442], [-1.891, -8.672, 12.332], [-2.838, -6.609, 12.851], [-2.695, -2.65, 12.728], [-2.82, -10.614, 12.868], [-8.144, -5.598, 13.006], [-7.966, -1.597, 13.071], [-8.024, 2.53, 12.774], [-8.942, -7.556, 12.974], [-9.01, -3.619, 12.923], [-8.972, 0.542, 12.953], [-0.029, -5.61, 13.484], [0.014, -1.486, 13.373], [-0.268, -9.665, 13.299], [-4.907, 2.16, 14.252], [-6.223, -2.688, 14.35], [-3.094, 0.246, 14.605], [-3.874, -4.964, 14.285], [-1.452, -2.443, 14.411], [-6.379, -8.288, 13.772], [-1.619, -7.042, 14.52], [-8.118, -0.516, 14.955], [-9.123, -5.344, 15.052], [-7.896, 2.183, 14.765], [-8.702, -2.764, 15.034], [-5.879, -0.177, 14.262], [-6.466, -5.056, 14.271], [-3.884, -2.054, 14.3], [-0.576, -0.007, 14.905], [-4.238, -7.238, 14.442], [-1.049, -4.612, 15.038], [-2.158, -9.605, 14.704], [-6.591, 0.972, 16.426], [-7.524, -4.181, 16.463], [-4.604, -1.291, 16.372], [-5.499, -6.33, 16.288], [-2.567, -3.48, 16.431], [-8.861, 3.13, 16.565], [-3.409, -8.468, 16.37], [-0.163, -5.796, 16.689], [-1.31, -10.671, 16.532], [-5.973, -8.792, 16.321], [-6.996, -1.63, 16.547], [-3.999, 1.16, 16.438], [-5.018, -3.813, 16.329], [-1.985, -1.111, 16.454], [-7.955, -6.816, 16.328], [-2.889, -5.975, 16.445], [-9.462, 0.831, 16.538], [-0.803, -8.146, 16.534], [-5.043, 2.26, 18.335], [-6.12, -2.671, 18.335], [-2.887, 0.018, 18.335], [-3.965, -4.913, 18.335], [-0.731, -2.223, 18.335], [-7.198, -7.603, 18.335], [-1.809, -7.154, 18.335], [-8.276, -0.43, 18.335], [-9.354, -5.361, 18.335], [-7.737, 2.036, 18.335], [-8.815, -2.896, 18.335], [-5.582, -0.206, 18.335], [-6.659, -5.137, 18.335], [-3.426, -2.447, 18.335], [-0.192, 0.243, 18.335], [-4.504, -7.379, 18.335], [-1.27, -4.689, 18.335], [-2.348, -9.62, 18.335], [-6.659, 0.915, 20.418], [-7.737, -4.016, 20.418], [-4.504, -1.326, 20.418], [-5.582, -6.258, 20.418], [-2.348, -3.568, 20.418], [-8.815, 3.157, 20.418], [-3.426, -8.499, 20.418], [-0.192, -5.81, 20.418], [-1.27, -10.741, 20.418], [-6.12, -8.724, 20.418], [-7.198, -1.551, 20.418], [-3.965, 1.139, 20.418], [-5.043, -3.792, 20.418], [-1.809, -1.102, 20.418], [-8.276, -6.482, 20.418], [-2.887, -6.034, 20.418], [-9.354, 0.691, 20.418], [-0.731, -8.275, 20.418]]}, "structure_relaxed_by_DFT": {"cell_angstrom": [[-9.7, 4.035, 0.0], [0.0, -12.104, 0.0], [0.0, 0.0, 25.918]], "elements": ["B", "B", "B", "Ru", "Ru", "Ru", "B", "B", "B", "B", "B", "B", "Ru", "Ru", "Ru", "B", "B", "B", "B", "B", "B", "Ru", "Ru", "Ru", "B", "B", "B", "B", "B", "B", "Ru", "Ru", "Ru", "B", "B", "B", "B", "B", "B", "Ru", "Ru", "Ru", "B", "B", "B", "B", "B", "B", "Ru", "Ru", "Ru", "B", "B", "B", "B", "B", "B", "Ru", "Ru", "Ru", "B", "B", "B", "B", "B", "B", "Ru", "Ru", "Ru", "B", "B", "B", "B", "B", "B", "Ru", "Ru", "Ru", "B", "B", "B", "B", "B", "B", "Ru", "Ru", "Ru", "B", "B", "B", "B", "B", "B", "Ru", "Ru", "Ru", "B", "B", "B", "B", "B", "B", "Ru", "Ru", "Ru", "B", "B", "B", "Cr", "Cr", "Cr", "Cr", "Cr", "Cr", "Cr", "Cr", "Cr", "Cr", "Cr", "Cr", "Cr", "Cr", "Cr", "Cr", "Cr", "Cr", "Cr", "Cr", "Cr", "Cr", "Cr", "Cr", "Cr", "Cr", "Cr", "Cr", "Cr", "Cr", "Cr", "Cr", "Cr", "Cr", "Cr", "Cr", "Cr", "Cr", "Cr", "Cr", "Cr", "Cr", "Cr", "Cr", "Cr", "Cr", "Cr", "Cr", "Cr", "Cr", "Cr", "Cr", "Cr", "Cr", "Cr", "Cr", "Cr", "Cr", "Cr", "Cr", "Cr", "Cr", "Cr", "Cr", "Cr", "Cr", "Cr", "Cr", "Cr", "Cr", "Cr", "Cr"], "positions_angstrom": [[-7.988, -6.57, 5.5], [-7.988, -2.535, 5.5], [-7.988, 1.5, 5.5], [-8.776, -4.585, 5.869], [-8.776, -0.55, 5.869], [-8.776, 3.485, 5.869], [-9.63, -2.523, 5.984], [-9.63, 1.512, 5.984], [-9.63, -6.558, 5.984], [-5.334, -5.461, 6.213], [-5.334, -1.426, 6.213], [-5.334, -9.496, 6.213], [-6.236, -7.429, 6.396], [-6.236, -3.394, 6.396], [-6.236, 0.641, 6.396], [-7.038, -5.455, 6.495], [-7.038, -1.42, 6.495], [-7.038, 2.615, 6.495], [-2.745, -6.593, 6.889], [-2.745, -2.558, 6.889], [-2.745, -10.628, 6.889], [-3.625, -4.629, 7.104], [-3.625, -0.594, 7.104], [-3.625, -8.664, 7.104], [-4.446, -6.606, 7.191], [-4.446, -2.571, 7.191], [-4.446, 1.464, 7.191], [-0.1, -5.469, 7.428], [-0.1, -1.434, 7.428], [-0.1, -9.504, 7.428], [-1.004, -7.451, 7.597], [-1.004, -3.416, 7.597], [-1.004, -11.486, 7.597], [-1.827, -5.467, 7.948], [-1.827, -1.432, 7.948], [-1.827, -9.502, 7.948], [-7.137, -6.598, 8.132], [-7.137, -2.563, 8.132], [-7.137, 1.472, 8.132], [-7.993, -4.637, 8.489], [-7.993, -0.603, 8.489], [-7.993, -8.672, 8.489], [-8.879, -6.591, 8.654], [-8.879, -2.556, 8.654], [-8.879, 1.478, 8.654], [-4.507, -5.498, 8.816], [-4.507, -1.463, 8.816], [-4.507, -9.532, 8.816], [-5.375, -7.454, 9.084], [-5.375, -3.419, 9.084], [-5.375, 0.616, 9.084], [-6.242, -5.498, 9.351], [-6.242, -1.463, 9.351], [-6.242, 2.572, 9.351], [-1.871, -6.607, 9.499], [-1.871, -2.572, 9.499], [-1.871, -10.642, 9.499], [-2.738, -4.643, 9.801], [-2.742, -0.612, 9.839], [-2.748, -8.684, 9.776], [-3.611, -6.595, 10.067], [-3.623, -2.572, 10.098], [-3.628, 1.463, 10.083], [-8.91, -5.501, 10.18], [-8.887, -1.48, 10.213], [-8.919, 2.558, 10.175], [-0.113, -7.468, 10.341], [-0.114, -3.44, 10.36], [-0.132, -11.507, 10.313], [-0.948, -5.526, 10.694], [-0.962, -1.478, 10.704], [-0.962, -9.536, 10.657], [-6.204, -6.593, 10.91], [-6.208, -2.563, 10.956], [-6.211, 1.459, 10.924], [-7.067, -4.652, 11.204], [-7.08, -0.614, 11.233], [-7.092, -8.651, 11.125], [-7.976, -6.592, 11.327], [-7.969, -2.578, 11.425], [-7.974, 1.458, 11.34], [-3.638, -5.524, 11.675], [-3.66, -1.505, 11.706], [-3.678, -9.571, 11.647], [-4.478, -7.517, 11.813], [-4.495, -3.467, 11.904], [-4.5, 0.563, 11.924], [-5.373, -5.573, 12.292], [-5.39, -1.512, 12.385], [-5.45, -9.516, 12.239], [-1.008, -6.65, 12.246], [-0.998, -2.588, 12.249], [-1.127, -10.711, 12.129], [-1.771, -4.679, 12.458], [-1.856, -0.626, 12.528], [-1.883, -8.676, 12.395], [-2.773, -6.607, 12.847], [-2.668, -2.685, 12.806], [-2.809, -10.631, 12.92], [-8.056, -5.671, 12.93], [-7.963, -1.572, 13.068], [-7.972, 2.554, 12.818], [-9.01, -7.539, 12.851], [-8.958, -3.64, 12.929], [-8.923, 0.571, 12.971], [-0.003, -5.623, 13.433], [0.047, -1.466, 13.34], [-0.206, -9.654, 13.163], [-4.761, 2.241, 14.377], [-6.264, -2.595, 14.513], [-3.016, 0.178, 14.788], [-3.738, -4.744, 14.438], [-1.314, -2.274, 14.697], [-6.538, -7.814, 13.742], [-1.539, -7.102, 14.706], [-8.317, -0.491, 15.068], [-9.116, -5.444, 15.019], [-7.896, 2.099, 14.902], [-8.698, -2.808, 15.096], [-5.933, -0.122, 14.312], [-6.492, -5.098, 14.472], [-3.854, -2.102, 14.488], [-0.437, 0.126, 14.966], [-4.174, -7.29, 14.587], [-1.099, -4.654, 15.033], [-2.127, -9.609, 14.841], [-6.657, 0.98, 16.809], [-7.634, -4.02, 16.888], [-4.585, -1.254, 16.783], [-5.494, -6.23, 16.679], [-2.415, -3.543, 16.855], [-8.885, 3.16, 16.895], [-3.367, -8.46, 16.764], [-0.178, -5.809, 16.989], [-1.266, -10.73, 16.908], [-6.068, -8.676, 16.686], [-7.136, -1.512, 16.916], [-3.997, 1.204, 16.798], [-5.032, -3.739, 16.731], [-1.952, -1.097, 16.875], [-8.193, -6.54, 16.845], [-2.845, -6.002, 16.819], [-9.386, 0.739, 16.944], [-0.672, -8.263, 16.899], [-5.038, 2.284, 18.921], [-6.115, -2.648, 18.921], [-2.882, 0.042, 18.921], [-3.96, -4.89, 18.921], [-0.726, -2.2, 18.921], [-7.193, -7.579, 18.921], [-1.804, -7.131, 18.921], [-8.271, -0.406, 18.921], [-9.349, -5.338, 18.921], [-7.732, 2.059, 18.921], [-8.81, -2.872, 18.921], [-5.576, -0.182, 18.921], [-6.654, -5.114, 18.921], [-3.421, -2.424, 18.921], [-0.187, 0.266, 18.921], [-4.499, -7.355, 18.921], [-1.265, -4.665, 18.921], [-2.343, -9.597, 18.921], [-6.654, 0.939, 21.003], [-7.732, -3.993, 21.003], [-4.499, -1.303, 21.003], [-5.576, -6.234, 21.003], [-2.343, -3.544, 21.003], [-8.81, 3.18, 21.003], [-3.421, -8.476, 21.003], [-0.187, -5.786, 21.003], [-1.265, -10.718, 21.003], [-6.115, -8.7, 21.003], [-7.193, -1.527, 21.003], [-3.96, 1.163, 21.003], [-5.038, -3.769, 21.003], [-1.804, -1.079, 21.003], [-8.271, -6.458, 21.003], [-2.882, -6.01, 21.003], [-9.349, 0.714, 21.003], [-0.726, -8.252, 21.003]]}, "notes_on_the_results": {"warnings": ["By PET-MAD's energies of known phases, these two would react, by 0.25 eV an atom. This is their contact before any new phase has grown."]}, "run_times": ["search of a film's placings with PET-MAD (180 atoms): 163 s on 16 vCPUs (AMD EPYC).", "r²SCAN+rVV10 relaxation of a slab in our DFT code (180 atoms): 889 s on 60 vCPUs (AMD EPYC).", "r²SCAN+rVV10 relaxation of a slab in our DFT code, 5 runs (72 to 108 atoms): 128 to 1,682 s each on 16 vCPUs (Intel Xeon)."]}